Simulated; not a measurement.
{"formula": "BaGeSi", "space_group": "P2_13", "property": "orbital make-up of the electronic states", "method": {"name": "r²SCAN, with Löwdin's projections of the states", "program": "our DFT code", "known_error": "In our tests on 61 crystals, our DFT code and VASP agreed within 0.05 eV on a centre and 1 point on a share nine times in ten, but another choice of orbitals often changes a share by 10 to 60% of itself, and typically moves a centre by 0.1 eV, or by 0.3 for an early metal's d and 0.7 for a metal's p."}, "notes": ["Our DFT code projects the states on free atoms' orbitals, made orthogonal by Löwdin's method, and our own script averages over energy, so counts and shares are approximate.", "A shell's centre is the mean energy of the middle 80% of its filled states, over all its element's atoms, and its marks are the means around their 10% and 90% points. Its count includes its share of the bonds, so a formally empty shell has one too.", "Energies are from the valence-band top, and states are counted down to −17 eV. A shell may have gaps between its marks, so its centre is a mean and needn't be a level. Weight in a distant band can pull a mark far out, and the centre too.", "The shares of the highest filled and the lowest empty state are means over any states that are degenerate with them. Those within 0.3 eV can differ, since a flatter band nearby can outweigh that state.", "The rest of the states lies in shells that aren't named, such as most elements' outer s, or in no orbital, as between the atoms. Most metals' empty p shells aren't projected on, so their neighbours' counts and shares take in part of that weight.", "The empty d shell of Ba is projected on for the shares, and not for the counts.", "The d shell of Ba is wide enough to take in part of the neighbours' states, so its weight in the filled states can be too high.", "These states are calculated without spin–orbit coupling, which would split Ba 5p."], "caution": "The crystal's structure or ground state is in some doubt; see the notes after the results.", "structure": {"cell": {"a": 6.841}, "sites": [["Ba", "4a", 0.1216, 0.1216, 0.1216], ["Ge", "4a", 0.421, 0.421, 0.421], ["Si", "4a", 0.8277, 0.8277, 0.8277]], "relaxed_in": "r²SCAN", "starting_structure": "a calculated one from the Materials Project"}, "values": {"filled_shells": {"Ba 5p": {"electrons_per_atom": 6.0, "centre_eV": -14.05, "lower_mark_eV": -14.4, "upper_mark_eV": -13.3}, "Ge 4s": {"electrons_per_atom": 1.5, "centre_eV": -8.92, "lower_mark_eV": -11.0, "upper_mark_eV": -3.6}, "Ge 4p": {"electrons_per_atom": 3.3, "centre_eV": -3.23, "lower_mark_eV": -8.2, "upper_mark_eV": -1.0}, "Si 3p": {"electrons_per_atom": 3.2, "centre_eV": -3.13, "lower_mark_eV": -8.7, "upper_mark_eV": -0.9}}, "shares_within_0.3_eV_of_the_valence_band_top_percent": {"Si 3p": 37, "Ge 4p": 36, "Ba 5d": 11, "Ge 4s": 5, "the rest": 11}, "shares_within_0.3_eV_of_the_conduction_band_bottom_percent": {"Ba 5d": 33, "Si 3p": 21, "Ge 4p": 19, "Ge 4s": 9, "the rest": 17}, "shares_of_the_highest_filled_state_percent": {"Si 3p": 39, "Ge 4p": 39, "Ba 5d": 6, "Ge 4s": 5, "the rest": 10}, "shares_of_the_lowest_empty_state_percent": {"Ba 5d": 35, "Si 3p": 18, "Ge 4p": 13, "Ge 4s": 8, "the rest": 26}}, "ground_state": {"method": "r²SCAN", "program": "our DFT code", "energy_above_hull_meV_per_atom": 46, "magnetic_order": "none"}, "notes_on_the_results": {"notes": ["The highest energy at which Ba 5p holds most of the states is −13.75 eV, and the next band begins 2.20 eV above that.", "The remaining notes are on the crystal's structure and ground state.", "In r²SCAN, a gap as narrow as this crystal's is often half the real one, or less."]}, "run_times": {"this_property": ["Our DFT code, r²SCAN single point with density of states, 2 runs (12 atoms, 5×5×5 k-mesh, 8×8×8 k-mesh for the density of states): 18 to 19 s each on 16 vCPUs (AMD EPYC).", "Of these, the runs added for the analysis of the shells (methods run: r²SCAN) used 5.1 vCPU-minutes.", "Of these, the runs added for the analysis of the band edges (methods run: r²SCAN) used 4.8 vCPU-minutes.", "A calculation may also rest on runs that weren't added for it."]}}